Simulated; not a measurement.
{"formula": "Cs2CePd3F12", "space_group": "R-3m", "property": "band gap", "method": {"name": "HSE06, without phonons or spin–orbit coupling, but for the values that name the coupling", "program": "dft", "known_error": "In our three tests on gaps that end in an empty f level, HSE06 without spin–orbit coupling lay 0 to 1.1 eV above the measured optical gap."}, "notes": ["If this gap lies between the filled and the empty d levels of Pd, excitations within that shell can absorb light far below it.", "Coordinates of k are in the reciprocal axes of the conventional cell."], "structure": {"cell": {"a": 6.842, "c": 24.776}, "sites": [["Cs", "6c", 0, 0, 0.38], ["Ce", "3a", 0, 0, 0], ["Pd", "9d", 0.5, 0, 0.5], ["F", "18h", 0.1396, 0.8604, 0.1969], ["F", "18h", 0.1528, 0.8472, 0.9526]], "relaxed_in": "r²SCAN", "starting_structure": "a calculated one from the Alexandria database"}, "values": {"band_gap_eV": 3.11, "gap_type": "indirect", "valence_top_at": "zone-boundary point k = (0, 0, 1.5)", "conduction_bottom_at": "zone-boundary point k = (0, 0.5, 1)", "least_direct_gap_eV": 3.19, "least_direct_gap_at": "zone-boundary point k = (0, 0, 1.5)", "band_gap_with_spin_orbit_eV": 3.04}, "ground_state": {"method": "r²SCAN", "program": "dft", "energy_above_hull_meV_per_atom": 92, "band_gap_eV": 1.28, "magnetic_order": "none"}, "notes_on_the_results": {"notes": ["The gap with spin–orbit coupling is HSE06's, less the 0.07 eV that the coupling takes from the gap in r²SCAN on this structure."]}, "run_times": {"this_property": ["HSE06 single point with band energies (18 atoms, 4×4×4 k-mesh, bands at 2 k-points): 3.5 min on 16 vCPUs (Intel Xeon).", "r²SCAN+SOC single point with band energies (18 atoms, 36 k-points, with a search for the band edges over many further k-points): 12 s on 16 vCPUs (Intel Xeon).", "Together these used 58 vCPU-minutes.", "Of these, the runs added for a study of the band edges with spin–orbit coupling (methods run: r²SCAN+SOC) used 3.2 vCPU-minutes.", "A calculation may also rest on runs that weren't added for it."]}}